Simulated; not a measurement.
{"formula": "CuInSnSe4", "space_group": "Imma", "property": "Mössbauer parameters", "of": {"nucleus": "119Sn"}, "method": {"name": "r²SCAN+rVV10", "program": "dft", "known_error": "In our tests its isomer shifts missed 27 measured ones by 0.12 mm/s on average, and its splittings were typically a quarter off, and too large for tin(II)."}, "notes": ["The parameters are for atoms at rest. Velocities are for the γ ray of 23.87 keV. The splitting has the sign of eQVzz, for the excited level's tabulated quadrupole moment Q of −132 mb (Stone, IAEA, INDC(NDS)-0833, 2021).", "The isomer shift is against CaSnO₃ or SnO₂, from the density at the nucleus by a straight line that is fitted to the measured shifts of 27 sites. How well it ranks similar crystals hasn't been tested.", "Spin–orbit coupling is left out, which can move the gradients at and beside In and Sn. In our tests it moved some heavy elements' by next to nothing, and Bi's in Bi₂Se₃ by over half.", "The remaining notes are on the crystal's structure and ground state.", "r²SCAN+rVV10 puts Cu's and Ag's filled d levels too high, so such a compound's gap is typically 0.6 to 1.1 eV too narrow, and can close."], "structure": {"cell": {"a": 7.771, "b": 7.816, "c": 10.991}, "sites": [["Cu", "4e", 0, 0.25, 0.6336], ["In", "4c", 0.25, 0.25, 0.25], ["Sn", "4a", 0, 0, 0], ["Se", "8h", 0, 0.0059, 0.2452], ["Se", "8i", 0.247, 0.25, 0.999]], "relaxed_in": "r²SCAN+rVV10", "starting_structure": "a calculated one from the Alexandria database"}, "values": {"sites": {"Sn": {"isomer_shift_mm_per_s": 1.57, "quadrupole_splitting_mm_per_s": 0.26, "Vzz_1e21_V_per_m2": -3.08, "asymmetry": 0.32, "Vzz_axis": "towards a neighbouring Se"}}}, "ground_state": {"method": "r²SCAN+rVV10", "program": "dft", "energy_above_hull_meV_per_atom": 3, "magnetic_order": "none"}, "notes_on_the_results": {"notes": ["By Löwdin's projections, Sn's valence shell holds 1.30 s and 2.04 p electrons, of which the p orbital along the axis of Vzz holds 0.68 electrons, and the two across it 0.68 each on average. These counts move charge from anions to cations, so they compare only between sites with like neighbours, and to about 0.03 electron. In our tests an imbalance of under 0.2 electron followed the gradient poorly. In a few test crystals an s electron was worth about +3.6 mm/s of shift, and a p electron −0.4."]}, "run_times": {"this_property": ["r²SCAN+rVV10 single point with electric field gradients (14 atoms, 5×5×5 k-mesh): 34 s on 4 vCPUs (AMD EPYC).", "r²SCAN+rVV10 single point (14 atoms, 5×5×5 k-mesh): 49 s on 4 vCPUs (AMD EPYC).", "Together these used 5.5 vCPU-minutes."]}}